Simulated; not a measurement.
{"formula": "BaAg5Se4", "space_group": "Immm", "property": "optical response and colour of a metal", "method": {"name": "r²SCAN+rVV10", "program": "dft", "known_error": "In our tests on 21 metals, its reflectance near 633 nm missed the measured one by 4 percentage points in the median, but by 19 to 28 in copper, TiN and AuAl₂, and in an earlier test by 38 in VN."}, "notes": ["The spectrum is that of independent particles, without local fields or spin–orbit coupling. The free electrons' damping isn't calculated, but taken as 0.1 eV. The transitions between bands are smeared by 0.1 eV, and their lifetimes, which would smooth peaks and dips, are left out.", "A reflectance is a flat surface's at normal incidence, and the colour is that of its mirror reflection in daylight. They and ε are means over polarisations. The film is free-standing and has that mean ε, and the sunlight is AM1.5G. The sphere is far smaller than the wavelength, and a value for a range is a mean over photon energy. The dip is the lowest clear local minimum from 390 to 750 nm, and its place is only rough.", "r²SCAN+rVV10 puts the filled d bands of Ag too high, so any transitions from them begin too low, in a true metal by some tenths of an eV.", "The lowest plasmon is taken as the first energy at which ε₁ rises through zero with an ε₂ under 2, or under 5 if that zero is sharp. The strongest peak of energy loss can lie far higher. Over 8 eV ε₁ often grazes zero, so the plasmon can be many eV wide, and another zero could have counted. Its energy hasn't been tested against measurement."], "values": {"unscreened_plasma_energy_of_free_electrons_eV": 2.37, "least_unscreened_plasma_energy_over_polarisations_eV": 0.67, "polarisation_of_plasmon_and_onset": "along a", "lowest_plasmon_eV": 12.47, "interband_onset_eV": null, "reflectance_percent": {"450 nm": 25, "550 nm": 23, "633 nm": 19, "650 nm": 19}, "permittivity_at_633_nm": {"ε1": 5.7, "ε2": 2.4}, "dip_in_reflectance": {"wavelength_nm": 720, "reflectance_percent": 18}, "interband_ε2": {"0.5 eV": 15, "0.75 eV": 5.7, "1 eV": 3.6, "1.25 eV": 3.0, "1.5 eV": 2.7, "2 eV": 2.3, "3 eV": 4.3, "5 eV": 7.3}, "colour_CIELAB": {"L*": 54, "a*": -3, "b*": -4, "C*": 5}, "sunlight_absorbed_by_an_opaque_piece_percent": 72, "daylight_through_a_10_nm_film_percent": 68, "width_of_hyperbolic_range_eV": 0.34, "absorption_of_a_small_sphere_in_water_um2_per_um3": {"400 to 700 nm": 7.4, "700 to 1350 nm": 12}, "mean_interband_ε2_from_800_to_2500_nm": 5.0}, "structure": {"cell": {"a": 4.242, "b": 8.012, "c": 14.261}, "sites": [["Ag", "2a", 0, 0, 0], ["Ag", "8l", 0, 0.2019, 0.32], ["Ba", "2d", 0.5, 0, 0.5], ["Se", "4h", 0, 0.2937, 0.5], ["Se", "4j", 0.5, 0, 0.2708]], "relaxed_in": "r²SCAN+rVV10", "starting_structure": "a calculated one from the Alexandria database"}, "ground_state": {"method": "r²SCAN+rVV10", "program": "dft", "energy_above_hull_meV_per_atom": 97, "magnetic_order": "none"}, "notes_on_the_results": {"notes": ["The free electrons' plasma energy is 2.37 eV (3.1 along a, 2.6 along b and 0.7 along c). The plasmon is given for light polarised along a, where the crystal conducts best. That polarisation's ε₁ first rises through zero at 1.38 eV, but with an ε₂ of 2.6 that is too damped to count as a plasmon. With such a loss a zero counts only if its width is under a fifth of its energy, and this one's width is 0.45 eV. The lowest zero that is sharp, or has little loss, is the plasmon at 12.47 eV.", "Up to 8 eV, the mean ε₂ of the transitions between bands has a local peak of 8.8 at 3.9 eV. For light polarised along a, the ε₂ of the transitions between bands is already over 1 at 0.3 eV, the lowest energy that is looked at, so no onset is given. A clear window, in which it stays under 1 just above the plasmon, is looked for only where the plasmon lies under 5 eV.", "At 633 nm, depending on the polarisation, it reflects 15% along a, 21% along b and 22% along c, a contrast of 8 points by the unrounded values.", "Between 0.5 and 5 eV, a small sphere of it in water absorbs with its most prominent peak at 1.08 eV, where its cross-section for each volume is 17 μm² per μm³ and ε is −3.6 + 4.1i for the polarisation that absorbs most. By 5 eV that cross-section has risen further, to 42. The sphere's plasmon needs ε₁ near −3.5 and a small ε₂.", "From 0.70 eV to 1.04 eV the crystal is hyperbolic: ε₁ is negative for one polarisation and positive for another, and in both larger in size than ε₂. The loss matters least at 0.91 eV, where ε is −7.5 + 5.3i along a, −5.4 + 6.0i along b and 5.2 + 3.7i along c. Its lower end is set by the positive ε₁, and just beyond it ε is 5.1 + 5.2i along c. Its upper end is set by the negative ε₁, and just beyond it ε is −4.2 + 4.2i along a."]}, "run_times": {"this_property": ["r²SCAN+rVV10 single point with independent-particle optics (10 atoms, 240 k-points, 60-point k-mesh for the optics, 158 bands, k·p interpolation between the k-points): 3.4 min on 4 vCPUs (Intel Xeon)."]}}